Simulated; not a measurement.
{"formula": "KEu(NH2)4", "space_group": "C2/c", "property": "refractive index and optical absorption", "method": {"name": "r²SCAN by independent particles, moved to HSE06's gap, without excitons, local fields, phonons or spin–orbit coupling", "program": "dft", "known_error": "We have no test on magnets, and in our tests on 54 other crystals with direct gaps over 1.2 eV, it missed the refractive index measured below the gap by 3% on average."}, "notes": ["Spin–orbit coupling, which is left out, splits a partly filled f shell, and may change the gap and this spectrum markedly.", "The onsets share the error of HSE06's gap. We have no test on trivalent europium, whose empty 4f level may set the gap, and in our tests on three chalcogenides of divalent europium, whose gaps start from 4f levels, HSE06 was 1 to 1.5 eV narrower than the measured gap.", "The remaining notes are on the crystal's structure and ground state.", "r²SCAN puts Eu's filled 4f levels too high, which narrows the gap of a compound of divalent Eu or closes it, and its volume can be 5% too small. It also binds trivalent Eu too weakly, by about 0.6 eV for each Eu atom beyond its usual error, in our test against measurement.", "Beside the open 4f shell of trivalent Ce, Eu or Yb, the gap in r²SCAN usually opens at the 4f levels, and was 4 to 8 times too narrow in our tests on five oxides.", "r²SCAN can choose the wrong magnetic order, or give one to a crystal that really has none."], "caution": "Some of these results are doubtful; see the notes after them.", "values": {"refractive_index_at_long_wavelengths": 1.69, "electronic_permittivity": 2.86, "refractive_index_at_589_nm": 1.8, "refractive_index_at_589_nm_by_polarisation": {"at 59° from a": 1.66, "along b": 1.82, "at 27° from c": 1.9}, "birefringence_at_long_wavelengths": 0.13, "birefringence_at_589_nm": 0.243, "abbe_number": null, "onset_of_direct_absorption_at_1_per_μm_eV": 2.5, "onset_above_band_gap_eV": 0.0, "onset_of_direct_absorption_at_10_per_μm_eV": 2.7, "direct_absorption_at_589_nm_per_μm": 0, "efficiency_of_an_ideal_solar_cell_0.5_μm_thick_by_direct_absorption_percent": 12.5}, "structure": {"cell": {"a": 7.391, "b": 16.499, "c": 6.216, "beta": 121.99}, "sites": [["K", "4e", 0, 0.1938, 0.25], ["Eu", "4e", 0, 0.4347, 0.25], ["N", "8f", 0.2243, 0.4551, 0.7164], ["N", "8f", 0.2191, 0.3324, 0.2186], ["H", "8f", 0.126, 0.021, 0.1989], ["H", "8f", 0.1354, 0.1495, 0.7453], ["H", "8f", 0.15, 0.3083, 0.0405], ["H", "8f", 0.2282, 0.4187, 0.8519]], "relaxed_in": "r²SCAN", "starting_structure": "a guess, made by putting other elements into another crystal's structure, and relaxing or resizing it with learned potentials"}, "ground_state": {"method": "r²SCAN", "program": "dft", "energy_above_hull_meV_per_atom": 5, "magnetic_order": "ferromagnetic", "kind_of_order_is_decided_in_this_method": false}, "notes_on_the_results": {"notes": ["Every transition is moved up by 2.04 eV, which makes the least direct gap 2.50 eV, as in HSE06. That is also its band gap.", "The transition across r²SCAN's least direct gap, at Γ, is weak: its Kane energy 2|p|²/m is 0.01 eV, as a mean over polarisations. The first transition at that point whose mean Kane energy is 1 eV or more lies 2.99 eV higher.", "Some polarisation reaches 1 per μm at 2.50 eV, and at 2.61 eV all of them do, a spread of 0.11 eV. The first polarisation lies at 3° from c and the last nearly perpendicular to the bc plane, 83° apart.", "Up to 9 eV, the mean ε₂, smoothed by 0.1 eV, has peaks of 1.3 at 2.7 eV, 1.2 at 3.4 eV, 1.3 at 4.1 eV and 1.8 at 8.3 eV.", "The mean index rises by 0.2553 from 656 to 486 nm, for an Abbe number of 3.1, which doesn't count, since the crystal absorbs at or near those wavelengths.", "Sunlight (AM1.5G) offers 6.2 mA/cm² above the band gap of 2.50 eV, of which a film 500 nm thick on a mirror, with no reflection at its front, absorbs 6.2. With only the radiative loss of a perfect absorber with that gap, a film's efficiency would be 12.5%. That is as uncertain as the absorption near the edge.", "The shift exceeds the gap that it corrects, so the strength of the absorption near the edge is uncertain. Where that absorption is strong, the index is uncertain too, even at long wavelengths. In a magnet one shift for all transitions is crude, and those within an ion's own shell, which colour many such crystals, are missing. r²SCAN misplaces the f levels of Eu, so the transitions from or to them are unreliable.", "The remaining notes are on the crystal's structure and ground state.", "Its Eu has a moment of about 6 μB, which marks it as trivalent, or nearly so. The real trivalent ion has no moment in its ground state, since its orbital moment, which is left out here, cancels its spin. r²SCAN also puts its one empty majority-spin 4f level at or just above the Fermi level, which closes any real gap or makes it far too narrow.", "The magnetic order is undecided, since the lowest states are too close to rank with confidence.", "The gap depends on the order: in r²SCAN and on the same k-points, another state, with opposed spins and no net moment, has a gap that is 0.07 eV wider."]}, "run_times": {"this_property": ["HSE06 single point with band energies (28 atoms, 24 k-points, bands at 3 k-points, spin-polarised): 68 s on 16 vCPUs (Intel Xeon).", "r²SCAN single point with independent-particle optics (28 atoms, 144 k-points, 72-point k-mesh for the optics, 158 bands, k·p interpolation between the k-points, spin-polarised): 49 s on 16 vCPUs (Intel Xeon).", "r²SCAN single point with independent-particle optics (28 atoms, 144 k-points, 1 k-point for the optics, 56 empty bands, spin-polarised): 70 s on 16 vCPUs (Intel Xeon).", "Together these used 50 vCPU-minutes."]}}